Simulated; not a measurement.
{"series": "Capture at the levels of Hf_Ga in zinc-blende GaP", "what_changes": "the charge", "about": "These values are gathered from the members' own records, and the series may have further members that aren't given here. A pair of members is compared in the methods that have both. The methods disagree on it if two put it in opposite orders, each by more than any stated margin, and it's otherwise too close to tell if one is within that margin. Signs are counted likewise. A percentage is null where the mean size is within the margin. Agreement between methods doesn't show that they're right.", "quantities": [{"quantity": "the level above the valence band, in eV", "methods_and_checks": ["DFT, in supercells of 120 to 224 sites, with the screened hybrid HSE06, r²SCAN with 1/ε∞ of exact exchange (DD-r²SCAN), the middle-range hybrid HISS and plain r²SCAN. Each has its own band edges and its own curves, along the line between the two charges' minima. A small v is a vacancy. HSE06's levels passed their lab check, missing 55 measured ones, mostly in Si, Ge and GaN, by 0.13 eV on average (10% of the gap), while HISS's and r²SCAN's failed it. HSE06's differences within a host missed by 0.14 eV, nearly their own mean size, its only three in oxides were about 0.4 eV too shallow, and no gate oxide or silicon nitride was checked."], "members": [{"member": "(+1/0)", "HSE06": 1.55, "DD-r²SCAN": 1.55, "HISS": 1.74, "r²SCAN": 1.27}, {"member": "(0/-1)", "HSE06": 2.12, "DD-r²SCAN": 2.1, "HISS": 2.42, "r²SCAN": 1.73}], "agreement": {"margin": 0.03, "all methods": {"on_each_member's_sign": {"agree": 2, "disagree": 0}, "on_each_pair's_order": {"disagree": 0}}, "DD-r²SCAN against HSE06": {"on_each_member's_sign": {"agree": 2, "disagree": 0}, "on_each_pair's_order": {"disagree": 0}, "mean_difference": -0.01, "mean_absolute_difference_as_percent_of_the_mean_size": 0.5, "mean_absolute_difference_in_changes_between_members_as_percent_of_their_mean_size": 3.5}, "HISS against HSE06": {"on_each_member's_sign": {"agree": 2, "disagree": 0}, "on_each_pair's_order": {"disagree": 0}, "mean_difference": 0.245, "mean_absolute_difference_as_percent_of_the_mean_size": 13.4, "mean_absolute_difference_in_changes_between_members_as_percent_of_their_mean_size": 19.3}, "r²SCAN against HSE06": {"on_each_member's_sign": {"agree": 2, "disagree": 0}, "on_each_pair's_order": {"disagree": 0}, "mean_difference": -0.335, "mean_absolute_difference_as_percent_of_the_mean_size": 18.3, "mean_absolute_difference_in_changes_between_members_as_percent_of_their_mean_size": 19.3}}}, {"quantity": "the mean of the two charges' relaxation energies, in eV", "methods_and_checks": ["DFT, in supercells of 120 to 224 sites, with the screened hybrid HSE06, r²SCAN with 1/ε∞ of exact exchange (DD-r²SCAN), the middle-range hybrid HISS and plain r²SCAN. Each has its own band edges and its own curves, along the line between the two charges' minima. A small v is a vacancy. These missed their lab check: 20 in HSE06, mostly in GaN, were too large by 0.17 eV on average (53% of their mean), as an offset and not a factor, though changes within a host were good to 28%."], "members": [{"member": "(+1/0)", "HSE06": 0.09, "DD-r²SCAN": 0.09, "HISS": 0.1, "r²SCAN": 0.08}, {"member": "(0/-1)", "HSE06": 0.07, "DD-r²SCAN": 0.07, "HISS": 0.07, "r²SCAN": 0.06}], "agreement": {"margin": 0.03, "all methods": {"on_each_member's_sign": {"agree": 2, "disagree": 0}, "on_each_pair's_order": {"agree": 0, "disagree": 0}}, "DD-r²SCAN against HSE06": {"on_each_member's_sign": {"agree": 2, "disagree": 0}, "on_each_pair's_order": {"agree": 0, "disagree": 0}, "mean_difference": 0.0, "mean_absolute_difference_as_percent_of_the_mean_size": 0.0, "mean_absolute_difference_in_changes_between_members_as_percent_of_their_mean_size": null}, "HISS against HSE06": {"on_each_member's_sign": {"agree": 2, "disagree": 0}, "on_each_pair's_order": {"agree": 0, "disagree": 0}, "mean_difference": 0.005, "mean_absolute_difference_as_percent_of_the_mean_size": 6.3, "mean_absolute_difference_in_changes_between_members_as_percent_of_their_mean_size": null}, "r²SCAN against HSE06": {"on_each_member's_sign": {"agree": 2, "disagree": 0}, "on_each_pair's_order": {"agree": 0, "disagree": 0}, "mean_difference": -0.01, "mean_absolute_difference_as_percent_of_the_mean_size": 12.5, "mean_absolute_difference_in_changes_between_members_as_percent_of_their_mean_size": null}}}, {"quantity": "the classical barrier to capturing an electron, in eV, where the level is in the gap and the curves give one under 2.5", "methods_and_checks": ["DFT, in supercells of 120 to 224 sites, with the screened hybrid HSE06, r²SCAN with 1/ε∞ of exact exchange (DD-r²SCAN), the middle-range hybrid HISS and plain r²SCAN. Each has its own band edges and its own curves, along the line between the two charges' minima. A small v is a vacancy. These missed their lab check: half of 16 in HSE06 were 0.12 to 2.3 eV where the measured activation energy is under 0.09, so a high one doesn't show that the real capture is slow."], "members": [{"member": "(+1/0)", "note": "HSE06's, DD-r²SCAN's, HISS's and r²SCAN's rest on an extended curve."}, {"member": "(0/-1)", "HSE06": 0.02, "HISS": 0.01, "r²SCAN": 0.01}]}]}